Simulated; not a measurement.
{"formula": "Fe2RuBr8", "space_group": "C2/m", "property": "relaxed structure and formation energy", "method": {"name": "r²SCAN+U+rVV10 (U = 2.5 eV on Fe)", "program": "dft", "known_error": "On oxides and halides with a U in our tests, it missed measured formation enthalpies by 0.03 eV per atom and volumes by 2% on average. Its competing phases and elements may have used any of our builds. Put on one zero, their energies agreed within 0.13 meV per atom in nine of ten, but about one magnetic run in fifty ended in another state."}, "notes": ["The hull is built from a list of measured and predicted phases of these elements, in the same method. Most of those were relaxed by a learned potential and then loosely by DFT, which in a few left the potential's cell as it was.", "The energies of the metals with a U, and of O₂, F₂ and Cl₂, each have a shift that is fitted to measured formation enthalpies.", "A label such as Br1 counts that element's sites, in the structure's order.", "The formation energy is relative to Fe's fitted energy, hcp Ru and solid Br₂.", "Our list of phases has no other structure of this formula, so none was compared.", "Its gap is called direct or indirect in the zone of the magnetic cell, which is twice as large as the crystal's primitive cell and folds its bands.", "The calculation leaves out spin–orbit coupling, which is strong on Ru, and can change or remove the moments, and with them the order and any gap.", "r²SCAN+U+rVV10 can choose the wrong magnetic order, or give one to a crystal that really has none."], "caution": "Some of these results are doubtful; see the notes after them.", "values": {"formation_energy_eV_per_atom": -0.526, "energy_above_hull_meV_per_atom": 90, "band_gap_eV": 0.4, "gap_is_direct": true, "least_direct_gap_eV": 0.4, "density_g_per_cm3": 4.52, "volume_Å3_per_atom": 28.48, "magnetic_order": "antiferromagnetic", "kind_of_order_is_decided_in_this_method": true, "net_moment_μB_per_formula_unit": 0.0, "dimensions_of_bonding": 1, "is_polar": false, "nearest_neighbours_Å": {"Fe–Br": 2.31, "Ru–Br": 2.53}, "neighbours": {"Fe": "4 Br (1 at 2.31, 2 at 2.39 and 1 at 2.41 Å) [FeBr₄ tetrahedron, angles 102 to 113°]", "Ru": "6 Br (2 at 2.53 and 4 at 2.54 Å) [RuBr₆ octahedron, angles 86 to 94°]", "Br1": "1 Fe at 2.41 Å and 1 Ru at 2.53 Å (Fe–Br–Ru 122°)", "Br2": "1 Fe at 2.31 Å", "Br3": "1 Fe at 2.39 Å and 1 Ru at 2.54 Å (Fe–Br–Ru 81°)"}, "shortest_distances_of_other_pairs_Å": {"Fe–Ru": 3.19}, "lowest_mixture_of_other_formulas": [{"formula": "FeBr3", "space_group": "R-3", "share_of_atoms": 0.364, "formation_energy_eV_per_atom": -0.658, "structure_is_from": "the Materials Project"}, {"formula": "RuBr3", "space_group": "Pmmn", "share_of_atoms": 0.364, "formation_energy_eV_per_atom": -0.405, "structure_is_from": "the Materials Project"}, {"formula": "FeBr2", "space_group": "P-3m1", "share_of_atoms": 0.273, "formation_energy_eV_per_atom": -0.838, "structure_is_from": "the Materials Project"}], "energy_above_that_mixture_meV_per_atom": 90}, "structure": {"cell": {"a": 13.156, "b": 7.785, "c": 6.119, "beta": 90.88}, "sites": [["Fe", "4i", 0.162, 0, 0.6175], ["Ru", "2a", 0, 0, 0], ["Br", "4i", 0.1629, 0, 0.2237], ["Br", "4i", 0.333, 0, 0.706], ["Br", "8j", 0.0734, 0.2387, 0.7682]], "relaxed_in": "r²SCAN+U+rVV10 (U = 2.5 eV on Fe)", "before_relaxation": {"source": "a calculated one from the Alexandria database", "space_group": "C2/m", "cell": {"a": 12.485, "b": 9.898, "c": 6.202, "beta": 91.73}, "sites": [["Fe", "4i", 0.1746, 0, 0.6321], ["Ru", "2a", 0, 0, 0], ["Br", "4i", 0.1679, 0, 0.2412], ["Br", "4i", 0.3562, 0, 0.707], ["Br", "8j", 0.0824, 0.189, 0.7793]]}}, "notes_on_the_results": {"notes": ["DFT reaches this structure both by itself and after a learned potential has taken the relaxation's first steps. No distortion of lower symmetry was looked for, except any that an order of spins or orbitals brings, so the crystal may be unstable against one.", "The crystal's relaxation moved far from the starting structure.", "Through its 4 Br, Fe shares an edge with 1 Ru, and a corner with 1 Ru. Through its 6 Br, Ru shares edges with 2 Fe, and corners with 2 Fe.", "The strongest bonds, judged by their lengths, form chains, and the shortest contact between those is Br–Br at 3.77 Å.", "Occupations of the d shells' natural orbitals, out of 1 for each spin, with U = 2.5 eV on Fe: Fe, majority 1.00 × 5 and minority 0.41, 0.27, 0.22, 0.13, 0.12.", "The electrons with a U may settle in several states, and this is the lowest that a search found in this cell.", "The crystal has moments on Ru, which has no U, and in our tests on such compounds the gap in r²SCAN+U+rVV10 was typically a third of HSE06's."]}, "run_times": {"relaxation_and_ground_state": ["The learned potential PET-OMat, first guess at the structure, which DFT may not use (11 atoms): 11 s on 4 vCPUs (AMD EPYC).", "r²SCAN+U+rVV10 single point, 9 runs (11 atoms): from 10 s to 22 s (both of those: 24 k-points, spin-polarised) on 4 vCPUs, summing to 2.4 min.", "r²SCAN+U+rVV10 single point, 24 runs (spin-polarised): from 6 s (22 atoms, 24 k-points, light settings) to 36 s (22 atoms, 30 k-points, light settings) on 16 vCPUs, summing to 5.0 min.", "r²SCAN+U+rVV10 relaxation, 7 runs (spin-polarised): from 6 s (11 atoms, 30 k-points, 2 steps) to 30 s (22 atoms, 72 k-points, 6 steps) on 16 vCPUs, summing to 2.0 min.", "r²SCAN+U+rVV10 search for the lowest filling of the orbitals, 2 runs (spin-polarised, light settings): 85 s (11 atoms, 9 k-points) and 2.1 min (22 atoms, 4 k-points) on 4 vCPUs.", "r²SCAN+U+rVV10 single point (11 atoms, 48 k-points, spin-polarised, light settings): 58 s on 4 vCPUs (Intel Xeon).", "r²SCAN+U+rVV10 single point, 2 runs (22 atoms, 24 k-points, spin-polarised, light settings): 39 to 47 s each on 16 vCPUs.", "r²SCAN+U+rVV10 single point with band energies, 2 runs (22 atoms, 72 k-points, spin-polarised): 20 s (bands at 21 k-points) and 62 s (bands at 94 k-points) on 16 vCPUs (AMD EPYC).", "Together these used 3.1 vCPU-hours."]}}